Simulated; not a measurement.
{"series": "Capture at the levels of Sc_Hf–Sc_Hf in Hf₀.₅Zr₀.₅O₂ in hafnia's polar orthorhombic form, with Hf and Zr in alternate (001) planes", "what_changes": "the charge", "about": "These values are gathered from the members' own records, and the series may have further members that aren't given here. A pair of members is compared in the methods that have both. The methods disagree on it if two put it in opposite orders, each by more than any stated margin, and it's otherwise too close to tell if one is within that margin. Signs are counted likewise. A percentage is null where the mean size is within the margin. Agreement between methods doesn't show that they're right.", "quantities": [{"quantity": "the level above the valence band, in eV", "methods_and_checks": ["DFT, in supercells of 120 to 224 sites, with the screened hybrid HSE06, r²SCAN with 1/ε∞ of exact exchange (DD-r²SCAN), the middle-range hybrid HISS and plain r²SCAN. Each has its own band edges and its own curves, along the line between the two charges' minima. A small v is a vacancy. HSE06's levels passed their lab check, missing 55 measured ones, mostly in Si, Ge and GaN, by 0.13 eV on average (10% of the gap), while HISS's and r²SCAN's failed it. HSE06's differences within a host missed by 0.14 eV, nearly their own mean size, its only three in oxides were about 0.4 eV too shallow, and no gate oxide or silicon nitride was checked."], "members": [{"member": "(+1/0)", "note": "Its own record has further notes. It's outside the gap in r²SCAN.", "HSE06": 0.53, "DD-r²SCAN": 0.94, "HISS": 1.06, "r²SCAN": -0.1}, {"member": "(0/-1)", "note": "-1 is never the stable charge. Its own record has further notes.", "HSE06": 1.65, "DD-r²SCAN": 1.75, "HISS": 2.12}, {"member": "(-1/-2)", "note": "-1 is never the stable charge. Its own record has further notes.", "HSE06": 1.03, "DD-r²SCAN": 1.45, "HISS": 1.6, "r²SCAN": 0.37}]}, {"quantity": "the mean of the two charges' relaxation energies, in eV", "methods_and_checks": ["DFT, in supercells of 120 to 224 sites, with the screened hybrid HSE06, r²SCAN with 1/ε∞ of exact exchange (DD-r²SCAN), the middle-range hybrid HISS and plain r²SCAN. Each has its own band edges and its own curves, along the line between the two charges' minima. A small v is a vacancy. These missed their lab check: 20 in HSE06, mostly in GaN, were too large by 0.17 eV on average (53% of their mean), as an offset and not a factor, though changes within a host were good to 28%."], "members": [{"member": "(+1/0)", "note": "Its own record has further notes. HSE06's, DD-r²SCAN's and r²SCAN's rest on an extended curve.", "HSE06": 1.18, "DD-r²SCAN": 1.28, "HISS": 1.42}, {"member": "(0/-1)", "note": "-1 is never the stable charge. Its own record has further notes. HSE06's, DD-r²SCAN's, HISS's and r²SCAN's rest on an extended curve. In r²SCAN the relaxation energy of Sc_Hf–Sc_Hf(0) is from a calculated point that the curves leave out, where the carrier has partly spread.", "HSE06": 3.57, "DD-r²SCAN": 3.62, "HISS": 4.28}, {"member": "(-1/-2)", "note": "-1 is never the stable charge. Its own record has further notes. HSE06's and r²SCAN's rest on an extended curve.", "HSE06": 1.22, "DD-r²SCAN": 1.29, "HISS": 1.44, "r²SCAN": 0.89}]}, {"quantity": "the classical barrier to capturing an electron, in eV, where the level is in the gap and the curves give one under 2.5", "methods_and_checks": ["DFT, in supercells of 120 to 224 sites, with the screened hybrid HSE06, r²SCAN with 1/ε∞ of exact exchange (DD-r²SCAN), the middle-range hybrid HISS and plain r²SCAN. Each has its own band edges and its own curves, along the line between the two charges' minima. A small v is a vacancy. These missed their lab check: half of 16 in HSE06 were 0.12 to 2.3 eV where the measured activation energy is under 0.09, so a high one doesn't show that the real capture is slow."], "members": [{"member": "(+1/0)", "note": "Its own record has further notes. HSE06's is over 2.5."}, {"member": "(0/-1)", "note": "-1 is never the stable charge. Its own record has further notes. HSE06's, DD-r²SCAN's, HISS's and r²SCAN's rest on an extended curve.", "HSE06": 0.01, "DD-r²SCAN": 0.0, "HISS": 0.03, "r²SCAN": 0.0}, {"member": "(-1/-2)", "note": "-1 is never the stable charge. Its own record has further notes."}]}, {"quantity": "the classical barrier to capturing a hole, in eV, where the level is in the gap and the curves give one under 2.5", "methods_and_checks": ["DFT, in supercells of 120 to 224 sites, with the screened hybrid HSE06, r²SCAN with 1/ε∞ of exact exchange (DD-r²SCAN), the middle-range hybrid HISS and plain r²SCAN. Each has its own band edges and its own curves, along the line between the two charges' minima. A small v is a vacancy. These missed their lab check: half of 16 in HSE06 were 0.12 to 2.3 eV where the measured activation energy is under 0.09, so a high one doesn't show that the real capture is slow."], "members": [{"member": "(+1/0)", "note": "Its own record has further notes. HSE06's and DD-r²SCAN's rest on an extended curve.", "HSE06": 0.08, "DD-r²SCAN": 0.02, "HISS": 0.02}, {"member": "(0/-1)", "note": "-1 is never the stable charge. Its own record has further notes."}, {"member": "(-1/-2)", "note": "-1 is never the stable charge. Its own record has further notes. HSE06's, DD-r²SCAN's, HISS's and r²SCAN's rest on an extended curve.", "HSE06": 0.0, "DD-r²SCAN": 0.01, "HISS": 0.01, "r²SCAN": 0.05}]}]}